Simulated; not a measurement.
{"formula": "La2Co3Si", "space_group": "R-3m", "property": "electric field gradients and quadrupole couplings", "method": {"name": "r²SCAN", "program": "dft", "known_error": "In our tests on 74 crystals, none a known magnet or with a U, 83 quadrupole couplings lay typically 10% from the measured ones, but small ones can be far off, and in four salts with nearly degenerate d orbitals Fe's Mössbauer splittings were mostly 1.6 to 3 times too large."}, "notes": ["The gradients are for atoms at rest. Vzz is the tensor's principal value of largest size. A coupling is the size of eQVzz/h, for the isotope's tabulated quadrupole moment Q (Stone, IAEA, INDC(NDS)-0833, 2021).", "The remaining notes are on the crystal's structure and ground state.", "r²SCAN puts the magnetic metals Cr, Fe and Co too low in energy beside many of their compounds, so one that has been made can seem unstable, most of all where that element is among its competing phases."], "caution": "Some of these results are doubtful; see the notes after them.", "values": {"sites": {"La": {"Vzz_1e21_V_per_m2": 13.8, "asymmetry": 0.05, "isotope": "139La", "quadrupole_coupling_size_MHz": 68.6, "highest_NQR_line_MHz": 14.7}, "Co": {"Vzz_1e21_V_per_m2": 3.91, "asymmetry": 0.54, "isotope": "59Co", "quadrupole_coupling_size_MHz": 39.7, "highest_NQR_line_MHz": 8.25}, "Si": {"Vzz_1e21_V_per_m2": -0.34, "asymmetry": 0.57}}}, "structure": {"cell": {"a": 5.521, "c": 11.305}, "sites": [["La", "6c", 0, 0, 0.3629], ["Co", "9d", 0.5, 0, 0.5], ["Si", "3a", 0, 0, 0]], "relaxed_in": "r²SCAN", "starting_structure": "a guess, made by putting other elements into a known structure and scaling its cell"}, "ground_state": {"method": "r²SCAN", "program": "dft", "energy_above_hull_meV_per_atom": 223, "magnetic_order": "ferrimagnetic", "kind_of_order_is_decided_in_this_method": false}, "notes_on_the_results": {"notes": ["By Löwdin's projections, Co's d orbitals hold 7.97 electrons, and dxy + dx²−y² − (dxz + dyz)/2 − dz² is −0.09, with z along the axis of Vzz. These counts move charge from anions to cations, so they compare only between sites with like neighbours, and to about 0.03 electron. A positive imbalance makes Vzz more positive, but uneven p orbitals, which aren't counted, often outweigh it.", "At La and Si, a coarser mesh of k-points may change the gradient by up to a quarter, or by 0.04 × 10²¹ V/m² where it is small.", "The gradients are those of the magnetic state, whose order, uneven filling of the orbitals or slight distortion can give a site a gradient or an asymmetry that the structure's symmetry forbids. Where it makes a site's atoms differ, the largest is given. Vzz runs from +2.74 to +3.91 at Co. An NQR line leaves out the hyperfine field of that order, which would split it.", "The remaining notes are on the crystal's structure and ground state.", "DFT often gives a metal weak moments that the real one lacks, so this one's may not be real.", "In its magnetic order, a distortion strains the crystal by up to 1.0%, which is averaged out in the structure that is given."]}, "run_times": {"this_property": ["r²SCAN single point with electric field gradients, 2 runs (6 atoms, spin-polarised): 1.9 min (1,960 k-points) and 3.8 min (4,050 k-points) on 16 vCPUs (AMD EPYC).", "r²SCAN single point (6 atoms, 10×10×10 k-mesh, spin-polarised): 74 s on 16 vCPUs (AMD EPYC).", "Together these used 1.8 vCPU-hours."]}}